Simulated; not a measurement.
{"formula": "YMgSi3", "space_group": "Cmcm", "property": "optical response and colour of a metal", "method": {"name": "r²SCAN", "program": "dft", "known_error": "In our tests on 21 metals, its reflectance near 633 nm missed the measured one by 4 percentage points in the median, but by 19 to 28 in copper, TiN and AuAl₂, and in an earlier test by 38 in VN."}, "notes": ["The spectrum is that of independent particles, without local fields or spin–orbit coupling. The free electrons' damping isn't calculated, but taken as 0.1 eV. The transitions between bands are smeared by 0.1 eV, and their lifetimes, which would smooth peaks and dips, are left out.", "A reflectance is a flat surface's at normal incidence, and the colour is that of its mirror reflection in daylight. They and ε are means over polarisations. The film is free-standing and has that mean ε, and the sunlight is AM1.5G. The sphere is far smaller than the wavelength, and a value for a range is a mean over photon energy. The dip is the lowest clear local minimum from 390 to 750 nm, and its place is only rough.", "The lowest plasmon is taken as the first energy at which ε₁ rises through zero with an ε₂ under 2, or under 5 if that zero is sharp. The strongest peak of energy loss can lie far higher. Over 8 eV ε₁ often grazes zero, so the plasmon can be many eV wide, and another zero could have counted. Its energy hasn't been tested against measurement."], "values": {"unscreened_plasma_energy_of_free_electrons_eV": 4.51, "least_unscreened_plasma_energy_over_polarisations_eV": 4.04, "polarisation_of_plasmon_and_onset": "along c", "lowest_plasmon_eV": 15.74, "interband_onset_eV": null, "reflectance_percent": {"450 nm": 48, "550 nm": 56, "633 nm": 61, "650 nm": 62}, "permittivity_at_633_nm": {"ε1": -8.2, "ε2": 20}, "dip_in_reflectance": {"wavelength_nm": 460, "reflectance_percent": 48}, "interband_ε2": {"0.5 eV": 101, "0.75 eV": 49, "1 eV": 39, "1.25 eV": 34, "1.5 eV": 29, "2 eV": 19, "3 eV": 14, "5 eV": 8.7}, "plasmonic_quality_−ε1/ε2_at_633_nm": 0.41, "colour_CIELAB": {"L*": 80, "a*": 2, "b*": 8, "C*": 8}, "sunlight_absorbed_by_an_opaque_piece_percent": 37, "daylight_through_a_10_nm_film_percent": 26, "width_of_hyperbolic_range_eV": 0.0, "absorption_of_a_small_sphere_in_water_um2_per_um3": {"400 to 700 nm": 16, "700 to 1350 nm": 4.8}, "mean_interband_ε2_from_800_to_2500_nm": 45}, "structure": {"cell": {"a": 4.089, "b": 24.64, "c": 3.782}, "sites": [["Mg", "4c", 0, 0.2059, 0.25], ["Y", "4c", 0, 0.9267, 0.25], ["Si", "4c", 0, 0.3165, 0.25], ["Si", "4c", 0, 0.5275, 0.25], ["Si", "4c", 0, 0.6246, 0.25]], "relaxed_in": "r²SCAN", "starting_structure": "a guess, made by putting other elements into a known structure and scaling its cell"}, "ground_state": {"method": "r²SCAN", "program": "dft", "energy_above_hull_meV_per_atom": 122, "magnetic_order": "none"}, "notes_on_the_results": {"notes": ["The free electrons' plasma energy is 4.51 eV (4.0 along a, 4.6 along b and 4.9 along c). The plasmon is given for light polarised along c, where the crystal conducts best. That polarisation's ε₁ first rises through zero at 2.53 eV, but with an ε₂ of 11 that is too damped to count as a plasmon. The lowest zero that is sharp, or has little loss, is the plasmon at 15.74 eV.", "Up to 8 eV, the mean ε₂ of the transitions between bands has a local peak of 16 at 3.7 eV. For light polarised along c, the ε₂ of the transitions between bands is already over 1 at 0.3 eV, the lowest energy that is looked at, so no onset is given. A clear window, in which it stays under 1 just above the plasmon, is looked for only where the plasmon lies under 5 eV.", "At 633 nm, by axis, ε is −2.4 + 16i along a, −16 + 25i along b and −6.1 + 19i along c. Depending on the polarisation, it reflects 53% along a, 71% along b and 60% along c, a contrast of 18 points.", "The absorption of a small sphere of it in water has no strong, clear peak between 0.5 and 5 eV, but rises to 54 μm² per μm³ by 5 eV. The sphere's plasmon needs ε₁ near −3.5 and a small ε₂.", "From 2.37 eV to 3.93 eV, ε₁ is negative for one polarisation and positive for another. But to count as hyperbolic it has to be larger in size than ε₂ in both, and no such range is 0.05 eV wide. Within that stretch it comes nearest at 2.96 eV, where ε is 4.7 + 11i along a, −11 + 14i along b and 4.6 + 16i along c."]}, "run_times": {"this_property": ["r²SCAN single point with independent-particle optics (10 atoms, 324 k-points, 100 bands, k·p interpolation between the k-points): 99 s on 4 vCPUs (AMD EPYC)."]}}